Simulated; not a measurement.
{"series": "Loss of a proton from Y(III) with 1 × L, at a net charge of +3", "what_changes": "the ligand L", "about": "These values are gathered from the members' own records, and the series may have further members that aren't given here. A pair of members is compared in the methods that have both. The methods disagree on it if two put it in opposite orders, each by more than any stated margin, and it's otherwise too close to tell if one is within that margin. Signs are counted likewise. A percentage is null where the mean size is within the margin. Agreement between methods doesn't show that they're right.", "quantities": [{"quantity": "pKa, with 12 outer waters", "methods_and_checks": ["Single points in def2-TZVPD and SMD water, with any CCSD(T) in a local approximation (DLPNO) and near its basis limit, on B3LYP-D4's structures and vibrations of the lowest forms that a learned potential proposed, at 25 °C. Any CCSD(T) has ωB97M-V's outer waters. All methods share their arrangements, which scatter by about 6 kJ/mol a solute, so small differences between members may be chance. Against 183 pKa values of complexes and oxoacids that were measured, or follow from measured constants, ωB97M-V's values with 12 outer waters were 1.6 powers of ten off on average (26% of their mean size), with a mean error of −0.3. The other methods' average misses were: PBE0-D3(BJ) 2.2, r²SCAN-D4 2.6, CCSD(T) 2.1 (on 81). Between like-charged cases that differ only in the ion or the ligand, the 1548 changes were off by 55% of their measured mean size, and 90% of the 1221 of a power of ten or more had the right sign. Within one oxidation state, the 563 changes were off by 80% of their measured mean size, and 85% of the 362 of a power of ten or more had the right sign. The check of ωB97M-V, whose marks were 2 powers of ten, 50% and 85%, was missed. "], "members": [{"member": "ammonia", "note": "[Y(NH₃)(H₂O)₇]³⁺ ⇌ [Y(NH₃)(OH)(H₂O)₆]²⁺ + H⁺.", "ωB97M-V": 6.4, "PBE0-D3(BJ)": 4.4, "r²SCAN-D4": 3.8, "CCSD(T)": 6.4}, {"member": "hydroxylamine", "note": "[Y(NH₂OH)(H₂O)₇]³⁺ ⇌ [Y(NH₂O)(H₂O)₆]²⁺ + H₂O + H⁺.", "ωB97M-V": 8.0, "PBE0-D3(BJ)": 5.0, "r²SCAN-D4": 5.7, "CCSD(T)": 7.1}], "agreement": {"margin": 0.5, "all methods": {"on_each_member's_sign": {"agree": 2, "disagree": 0}, "on_each_pair's_order": {"agree": 1, "disagree": 0}}, "PBE0-D3(BJ) against ωB97M-V": {"on_each_member's_sign": {"agree": 2, "disagree": 0}, "on_each_pair's_order": {"agree": 1, "disagree": 0}, "mean_difference": -2.5, "mean_absolute_difference_as_percent_of_the_mean_size": 34.7, "mean_absolute_difference_in_changes_between_members_as_percent_of_their_mean_size": 62.5}, "r²SCAN-D4 against ωB97M-V": {"on_each_member's_sign": {"agree": 2, "disagree": 0}, "on_each_pair's_order": {"agree": 1, "disagree": 0}, "mean_difference": -2.45, "mean_absolute_difference_as_percent_of_the_mean_size": 34.0, "mean_absolute_difference_in_changes_between_members_as_percent_of_their_mean_size": 18.8}, "CCSD(T) against ωB97M-V": {"on_each_member's_sign": {"agree": 2, "disagree": 0}, "on_each_pair's_order": {"agree": 1, "disagree": 0}, "mean_difference": -0.45, "mean_absolute_difference_as_percent_of_the_mean_size": 6.3, "mean_absolute_difference_in_changes_between_members_as_percent_of_their_mean_size": 56.3}}}, {"quantity": "pKa, with no outer waters", "methods_and_checks": ["Single points in def2-TZVPD and SMD water, with any CCSD(T) in a local approximation (DLPNO) and near its basis limit, on B3LYP-D4's structures and vibrations of the lowest forms that a learned potential proposed, at 25 °C. Each species' form was chosen by ωB97M-V, allowing for outer waters, and so needn't be its lowest without them, or in another method. Against 184 pKa values of complexes and oxoacids that were measured, or follow from measured constants, ωB97M-V's values with no outer waters were 3.7 powers of ten off on average (61% of their mean size), with a mean error of −1.6. The other methods' average misses were: PBE0-D3(BJ) 3.7, r²SCAN-D4 3.6, LC-ωPBE-D3(BJ) 3.8, CCSD(T) 4.3 (on 98). Between like-charged cases that differ only in the ion or the ligand, the 1583 changes were off by 91% of their measured mean size, and 87% of the 1256 of a power of ten or more had the right sign. Within one oxidation state, the 564 changes were off by 118% of their measured mean size, and 85% of the 363 of a power of ten or more had the right sign. The check of ωB97M-V, whose marks were 2 powers of ten, 50% and 85%, was missed. "], "members": [{"member": "ammonia", "note": "[Y(NH₃)(H₂O)₇]³⁺ ⇌ [Y(NH₃)(OH)(H₂O)₆]²⁺ + H⁺.", "ωB97M-V": 7.3, "PBE0-D3(BJ)": 9.8, "r²SCAN-D4": 8.3, "LC-ωPBE-D3(BJ)": 10.4, "CCSD(T)": 8.9}, {"member": "hydroxylamine", "note": "[Y(NH₂OH)(H₂O)₇]³⁺ ⇌ [Y(NH₂O)(H₂O)₆]²⁺ + H₂O + H⁺.", "ωB97M-V": 4.2, "PBE0-D3(BJ)": 6.1, "r²SCAN-D4": 5.6, "LC-ωPBE-D3(BJ)": 6.6, "CCSD(T)": 5.0}], "agreement": {"margin": 0.5, "all methods": {"on_each_member's_sign": {"agree": 2, "disagree": 0}, "on_each_pair's_order": {"agree": 1, "disagree": 0}}, "PBE0-D3(BJ) against ωB97M-V": {"on_each_member's_sign": {"agree": 2, "disagree": 0}, "on_each_pair's_order": {"agree": 1, "disagree": 0}, "mean_difference": 2.2, "mean_absolute_difference_as_percent_of_the_mean_size": 38.3, "mean_absolute_difference_in_changes_between_members_as_percent_of_their_mean_size": 19.4}, "r²SCAN-D4 against ωB97M-V": {"on_each_member's_sign": {"agree": 2, "disagree": 0}, "on_each_pair's_order": {"agree": 1, "disagree": 0}, "mean_difference": 1.2, "mean_absolute_difference_as_percent_of_the_mean_size": 20.9, "mean_absolute_difference_in_changes_between_members_as_percent_of_their_mean_size": 12.9}, "LC-ωPBE-D3(BJ) against ωB97M-V": {"on_each_member's_sign": {"agree": 2, "disagree": 0}, "on_each_pair's_order": {"agree": 1, "disagree": 0}, "mean_difference": 2.75, "mean_absolute_difference_as_percent_of_the_mean_size": 47.8, "mean_absolute_difference_in_changes_between_members_as_percent_of_their_mean_size": 22.6}, "CCSD(T) against ωB97M-V": {"on_each_member's_sign": {"agree": 2, "disagree": 0}, "on_each_pair's_order": {"agree": 1, "disagree": 0}, "mean_difference": 1.2, "mean_absolute_difference_as_percent_of_the_mean_size": 20.9, "mean_absolute_difference_in_changes_between_members_as_percent_of_their_mean_size": 25.8}}}]}